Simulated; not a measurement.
{"material": "NbB on diamond(001)", "family": "contacts to diamond", "design": {"semiconductor": "diamond", "face": "(001)", "contact": "NbB", "termination": null}, "name": "NbB on diamond(001)", "semiconductor": "diamond", "semiconductor_face": "(001)", "contact": "NbB", "contact_structure": "relaxed from COD 1511254", "contact_space_group": "Cmcm", "spin": "none, so any magnetic order is left out", "terminating_element": null, "segregated_element": null, "method": "Periodic cells of alternating semiconductor and contact, each with two interfaces and its own orientation of the contact, which takes the strain. The learned potential PET-MAD chose each cell's endings and arrangement. Our DFT code then relaxed all but the semiconductor's middle in r²SCAN (PAW, 480 eV). A barrier joins r²SCAN's Fermi level to the bulk's HSE06 band edges through the electrostatic potential in that middle, with spin–orbit coupling in the valence edge. It and the interface energy are means of the cell's two interfaces. The interface energy is against the bulk semiconductor and the strained contact, whose strain energy is the learned potential's, at the chemical potentials given, which are in the middle of any range that is left free, and against the pure element for any added atoms. That with no reservoir has each cell at the potentials that favour it least, of those that the two crystals allow. A relaxation has settled once its forces are under 0.12 eV/Å and the next step promises under 0.03 eV, or once they are under 0.35 eV/Å and two steps have gained under 0.03 eV.", "check_against_measurements": {"summary": "This method failed its comparison with measurements on such contacts. Against published hole barriers of 38 contacts on bare or terminated diamond, it was 0.62 eV off (root mean square), and 0.31 eV too high on average. The difference between two contacts or terminations was 0.66 eV off, which ties with the 0.67 eV of predicting none. Compounds and interface energies are unchecked. That comparison came before terminated faces were made to keep their order, and a rerun of most of those cases was no better. The calculated gap is 5.30 eV, against a measured 5.47 (as quoted by Baumann and Nemanich, Journal of Applied Physics 83, 2072, 1998). So these values are this method's, and aren't known to be a real contact's.", "properties": {}}, "notes": ["with one cell, the barrier is that of the arrangement found, and another search could give a different one", "every interface is clean and at 0 K; the search lets the outer 3 to 4 Å of each crystal mix, which for a reactive metal can take up most or all of the contact, as that may be only 11 Å thick", "the search is short and can miss the lowest arrangement, and the barriers have no image lowering or band bending", "the k-mesh is shifted to leave out the zone's centre, so states at a band's very edge aren't sampled; a negative barrier means that the Fermi level lies in the band, and its size is rough", "VASP supplied the band edges' small steps from the k-mesh to the true extrema, and the spin–orbit shift"], "electron_barrier_eV": 4.34, "hole_barrier_eV": 0.96, "hse06_band_gap_eV": 5.3, "interface_energy_J_per_m2": 4.38, "interface_energy_with_no_reservoir_J_per_m2": 4.38, "values_are": "means over the cells", "cells_without_a_result": 0, "barrier_standard_error_eV": 0.14, "barrier_standard_error_is": "from the 0.14 eV by which such a contact's cells usually scatter", "chemical_potentials_against_the_elements_eV": {"C": 0.0, "Nb": -0.85, "B": -0.85}, "cells": [{"contact_face": "(010)", "contact_strains_percent": [0.6, -3.5], "area_angstrom2": 50.7, "formula": "C156B30Nb30", "electron_barrier_eV": 4.34, "hole_barrier_eV": 0.96, "interface_energy_J_per_m2": 4.38, "rough_electron_barriers_at_the_semiconductors_upper_and_lower_faces_from_the_field_in_its_middle_eV": [4.28, 4.4], "k_mesh": [4, 4, 1], "largest_force_eV_per_angstrom": 0.334, "relaxation_settled": true, "thickest_mixed_layer_angstrom": 0.0, "contact_atoms": 60, "contact_atoms_over_3.6_angstrom_from_the_semiconductors": 32, "structure_from_the_learned_potential": {"lattice_angstrom": [[5.035, 5.035, 0.0], [-5.035, 5.035, 0.0], [1.938, 0.286, 31.418]], "species": ["Nb", "Nb", "Nb", "Nb", "Nb", "B", "B", "B", "B", "B", "B", "B", "B", "B", "B", "Nb", "Nb", "Nb", "Nb", "Nb", "C", "C", "C", "C", "C", "C", "C", "C", "C", "C", "C", "C", "C", "C", "C", "C", "C", "C", "C", "C", "C", "C", "C", "C", "C", "C", "C", "C", "C", "C", "C", "C", "C", "C", "C", "C", "C", "C", "C", "C", "C", "C", "C", "C", "C", "C", "C", "C", "C", "C", "C", "C", "C", "C", "C", "C", "C", "C", "C", "C", "C", "C", "C", "C", "C", "C", "C", "C", "C", "C", "C", "C", "C", "C", "C", "C", "C", "C", "C", "C", "C", "C", "C", "C", "C", "C", "C", "C", "C", "C", "C", "C", "C", "C", "C", "C", "C", "C", "C", "C", "C", "C", "C", "C", "C", "C", "C", "C", "C", "C", "C", "C", "C", "C", "C", "C", "C", "C", "C", "C", "C", "C", "C", "C", "C", "C", "C", "C", "C", "C", "C", "C", "C", "C", "C", "C", "C", "C", "C", "C", "C", "C", "C", "C", "C", "C", "C", "C", "C", "C", "C", "C", "C", "C", "C", "C", "Nb", "Nb", "Nb", "Nb", "Nb", "B", "B", "B", "B", "B", "B", "B", "B", "B", "B", "Nb", "Nb", "Nb", "Nb", "Nb", "Nb", "Nb", "Nb", "Nb", "Nb", "B", "B", "B", "B", "B", "B", "B", "B", "B", "B", "Nb", "Nb", "Nb", "Nb", "Nb"], "cartesian_positions_angstrom": [[2.276, 4.287, -12.614], [0.245, 8.294, -12.612], [1.261, 1.256, -12.592], [-1.755, 2.274, -12.571], [-0.761, 5.272, -12.571], [1.258, 6.291, -11.859], [4.298, 5.294, -11.833], [-1.778, 7.288, -11.83], [-2.781, 4.25, -11.773], [0.266, 3.296, -11.77], [3.778, 3.771, -10.915], [-0.19, 1.817, -10.883], [-2.325, 5.726, -10.883], [1.697, 7.742, -10.841], [0.826, 4.836, -10.841], [2.952, 5.861, -9.991], [-0.427, 6.715, -9.987], [-4.311, 4.763, -9.969], [1.796, 2.777, -9.964], [-1.252, 3.774, -9.835], [1.476, 7.86, -9.28], [1.039, 4.724, -9.276], [-1.265, 2.131, -7.974], [3.774, 5.5, -7.967], [1.296, 7.173, -7.963], [-1.258, 7.1, -7.967], [-1.24, 5.433, -7.971], [1.229, 5.421, -7.963], [-3.778, 5.495, -7.943], [1.262, 2.063, -7.938], [0.007, 2.432, -7.152], [-2.518, 5.123, -7.163], [0.003, 7.467, -7.145], [2.519, 5.118, -7.146], [-2.509, 7.446, -7.138], [-0.01, 0.105, -7.148], [-0.009, 5.133, -7.114], [2.538, 7.45, -7.109], [2.524, 3.773, -6.318], [-0.006, 8.815, -6.324], [-2.517, 3.774, -6.318], [0.003, 3.778, -6.306], [-0.008, 1.265, -6.147], [0.012, 6.293, -6.14], [-2.505, 6.281, -6.15], [2.515, 6.289, -6.139], [-1.257, 3.777, -5.388], [3.779, 3.782, -5.395], [1.262, 3.777, -5.386], [1.256, 8.814, -5.401], [-3.773, 6.285, -5.304], [-1.262, 1.254, -5.297], [1.267, 6.292, -5.287], [-1.254, 6.302, -5.298], [-3.774, 5.019, -4.45], [1.255, 2.52, -4.454], [-1.258, 5.03, -4.444], [3.778, 5.029, -4.448], [-1.259, 2.523, -4.448], [-1.258, 7.567, -4.453], [1.256, 5.029, -4.441], [1.261, 7.565, -4.449], [0.0, 0.0, -3.561], [0.0, 2.518, -3.561], [-2.518, 2.518, -3.561], [-2.518, 5.036, -3.561], [2.518, 2.518, -3.561], [2.518, 5.036, -3.561], [0.0, 5.036, -3.561], [0.0, 7.553, -3.561], [0.0, 1.259, -2.67], [0.0, 3.777, -2.67], [-2.518, 3.777, -2.67], [-2.518, 6.294, -2.67], [2.518, 3.777, -2.67], [2.518, 6.294, -2.67], [0.0, 6.294, -2.67], [0.0, 8.812, -2.67], [-3.777, 3.777, -1.78], [1.259, 1.259, -1.78], [-1.259, 1.259, -1.78], [-1.259, 3.777, -1.78], [-1.259, 6.294, -1.78], [3.777, 3.777, -1.78], [1.259, 3.777, -1.78], [1.259, 6.294, -1.78], [-3.777, 5.036, -0.89], [1.259, 2.518, -0.89], [-1.259, 2.518, -0.89], [-1.259, 5.036, -0.89], [-1.259, 7.553, -0.89], [3.777, 5.036, -0.89], [1.259, 5.036, -0.89], [1.259, 7.553, -0.89], [-2.518, 2.518, 0.0], [-2.518, 5.036, 0.0], [0.0, 0.0, 0.0], [0.0, 2.518, 0.0], [0.0, 5.036, 0.0], [0.0, 7.553, 0.0], [2.518, 2.518, 0.0], [2.518, 5.036, 0.0], [-2.518, 3.777, 0.89], [-2.518, 6.294, 0.89], [0.0, 1.259, 0.89], [0.0, 3.777, 0.89], [0.0, 6.294, 0.89], [0.0, 8.812, 0.89], [2.518, 3.777, 0.89], [2.518, 6.294, 0.89], [-1.259, 1.259, 1.78], [-1.259, 3.777, 1.78], [-3.777, 3.777, 1.78], [1.259, 1.259, 1.78], [1.259, 3.777, 1.78], [1.259, 6.294, 1.78], [-1.259, 6.294, 1.78], [3.777, 3.777, 1.78], [-1.259, 2.518, 2.67], [-1.259, 5.036, 2.67], [-3.777, 5.036, 2.67], [1.259, 2.518, 2.67], [1.259, 5.036, 2.67], [1.259, 7.553, 2.67], [-1.259, 7.553, 2.67], [3.777, 5.036, 2.67], [0.0, 0.0, 3.561], [0.0, 2.518, 3.561], [-2.518, 2.518, 3.561], [-2.518, 5.036, 3.561], [2.518, 2.518, 3.561], [2.518, 5.036, 3.561], [0.0, 5.036, 3.561], [0.0, 7.553, 3.561], [-2.518, 6.293, 4.447], [-0.019, 1.256, 4.446], [-0.012, 3.788, 4.452], [-0.012, 6.292, 4.453], [2.514, 3.784, 4.456], [-2.518, 3.769, 4.457], [-0.013, 8.807, 4.452], [2.517, 6.295, 4.456], [1.242, 1.258, 5.281], [1.247, 3.799, 5.305], [1.244, 6.288, 5.306], [1.243, 8.798, 5.31], [-1.26, 3.772, 5.369], [-1.256, 8.816, 5.377], [-1.258, 6.299, 5.378], [-1.26, 1.253, 5.383], [1.25, 2.523, 6.118], [-3.778, 5.038, 6.129], [1.246, 5.074, 6.185], [1.242, 7.512, 6.174], [-1.277, 5.024, 6.288], [-1.254, 2.518, 6.291], [-1.274, 7.574, 6.296], [3.8, 5.022, 6.311], [2.411, 2.516, 7.079], [-2.609, 5.037, 7.101], [2.437, 7.54, 7.107], [0.086, 2.525, 7.131], [2.463, 5.036, 7.14], [-4.915, 5.043, 7.164], [0.026, 5.051, 7.178], [0.044, 7.54, 7.214], [-2.92, 3.77, 7.884], [2.041, 3.765, 7.923], [-2.917, 6.306, 7.921], [0.42, 3.782, 7.942], [0.501, 1.27, 7.957], [2.446, 6.301, 8.0], [0.49, 8.817, 8.002], [0.042, 6.283, 8.052], [3.102, 6.55, 9.252], [2.552, 3.582, 9.286], [0.145, 2.522, 9.872], [1.069, 5.617, 9.889], [-1.788, 6.574, 9.902], [4.375, 4.62, 9.907], [-2.905, 3.556, 10.009], [2.216, 3.601, 10.812], [3.144, 6.534, 10.842], [-0.874, 4.529, 10.855], [-3.79, 5.61, 10.881], [0.164, 7.576, 10.899], [1.696, 2.049, 11.757], [-1.34, 3.038, 11.779], [-0.34, 6.058, 11.788], [0.678, 9.107, 11.817], [2.704, 5.064, 11.836], [0.679, 4.053, 12.544], [-0.326, 1.038, 12.56], [-1.34, 8.085, 12.566], [-2.336, 5.065, 12.576], [1.673, 7.066, 12.585], [-0.328, 6.069, 14.421], [0.679, 9.094, 14.419], [2.693, 5.063, 14.413], [1.684, 2.048, 14.412], [-1.333, 3.05, 14.412], [-1.338, 8.087, 15.193], [-0.329, 1.038, 15.19], [1.687, 7.076, 15.193], [0.68, 4.057, 15.194], [-2.342, 5.064, 15.196], [-1.84, 6.576, 16.203], [4.203, 4.563, 16.203], [1.184, 5.566, 16.207], [0.176, 2.548, 16.204], [-2.844, 3.552, 16.202], [2.191, 3.556, 16.986], [3.198, 6.575, 16.984], [0.176, 7.58, 16.978], [-0.833, 4.558, 16.986], [-3.853, 5.572, 16.978]]}, "structure_relaxed_in_r2scan": {"lattice_angstrom": [[5.035, 5.035, 0.0], [-5.035, 5.035, 0.0], [1.897, 0.232, 31.424]], "species": ["Nb", "Nb", "Nb", "Nb", "Nb", "B", "B", "B", "B", "B", "B", "B", "B", "B", "B", "Nb", "Nb", "Nb", "Nb", "Nb", "C", "C", "C", "C", "C", "C", "C", "C", "C", "C", "C", "C", "C", "C", "C", "C", "C", "C", "C", "C", "C", "C", "C", "C", "C", "C", "C", "C", "C", "C", "C", "C", "C", "C", "C", "C", "C", "C", "C", "C", "C", "C", "C", "C", "C", "C", "C", "C", "C", "C", "C", "C", "C", "C", "C", "C", "C", "C", "C", "C", "C", "C", "C", "C", "C", "C", "C", "C", "C", "C", "C", "C", "C", "C", "C", "C", "C", "C", "C", "C", "C", "C", "C", "C", "C", "C", "C", "C", "C", "C", "C", "C", "C", "C", "C", "C", "C", "C", "C", "C", "C", "C", "C", "C", "C", "C", "C", "C", "C", "C", "C", "C", "C", "C", "C", "C", "C", "C", "C", "C", "C", "C", "C", "C", "C", "C", "C", "C", "C", "C", "C", "C", "C", "C", "C", "C", "C", "C", "C", "C", "C", "C", "C", "C", "C", "C", "C", "C", "C", "C", "C", "C", "C", "C", "C", "C", "Nb", "Nb", "Nb", "Nb", "Nb", "B", "B", "B", "B", "B", "B", "B", "B", "B", "B", "Nb", "Nb", "Nb", "Nb", "Nb", "Nb", "Nb", "Nb", "Nb", "Nb", "B", "B", "B", "B", "B", "B", "B", "B", "B", "B", "Nb", "Nb", "Nb", "Nb", "Nb"], "cartesian_positions_angstrom": [[2.279, 4.292, -12.608], [0.244, 8.305, -12.603], [1.259, 1.264, -12.55], [-1.749, 2.27, -12.567], [-0.769, 5.293, -12.567], [1.261, 6.3, -11.851], [4.291, 5.305, -11.81], [-1.772, 7.291, -11.799], [-2.766, 4.261, -11.752], [0.249, 3.3, -11.753], [3.776, 3.78, -10.896], [-0.21, 1.831, -10.839], [-2.307, 5.731, -10.837], [1.698, 7.759, -10.844], [0.824, 4.832, -10.85], [2.915, 5.86, -9.978], [-0.392, 6.728, -9.966], [-4.326, 4.746, -9.958], [1.804, 2.816, -9.957], [-1.26, 3.779, -9.828], [1.535, 7.878, -9.271], [0.972, 4.721, -9.277], [-1.283, 2.135, -7.961], [3.78, 5.498, -7.985], [1.304, 7.172, -7.951], [-1.262, 7.098, -7.979], [-1.242, 5.429, -7.962], [1.214, 5.418, -7.954], [-3.771, 5.495, -7.944], [1.253, 2.059, -7.947], [-0.001, 2.434, -7.154], [-2.52, 5.121, -7.155], [0.002, 7.479, -7.148], [2.519, 5.115, -7.155], [-2.519, 7.454, -7.146], [-0.001, 0.102, -7.15], [-0.014, 5.132, -7.102], [2.528, 7.46, -7.091], [2.523, 3.772, -6.332], [-0.007, 8.826, -6.331], [-2.52, 3.781, -6.313], [0.002, 3.78, -6.315], [-0.011, 1.264, -6.147], [0.004, 6.303, -6.144], [-2.509, 6.288, -6.145], [2.513, 6.281, -6.14], [-1.259, 3.776, -5.391], [3.776, 3.778, -5.396], [1.263, 3.78, -5.396], [1.254, 8.817, -5.395], [-3.778, 6.295, -5.301], [-1.261, 1.252, -5.293], [1.257, 6.293, -5.289], [-1.255, 6.297, -5.294], [-3.778, 5.029, -4.452], [1.26, 2.529, -4.455], [-1.256, 5.026, -4.449], [3.778, 5.024, -4.448], [-1.261, 2.526, -4.451], [-1.261, 7.562, -4.452], [1.257, 5.027, -4.446], [1.261, 7.563, -4.451], [0.0, 0.0, -3.561], [0.0, 2.518, -3.561], [-2.518, 2.518, -3.561], [-2.518, 5.036, -3.561], [2.518, 2.518, -3.561], [2.518, 5.036, -3.561], [0.0, 5.036, -3.561], [0.0, 7.553, -3.561], [0.0, 1.259, -2.67], [0.0, 3.777, -2.67], [-2.518, 3.777, -2.67], [-2.518, 6.294, -2.67], [2.518, 3.777, -2.67], [2.518, 6.294, -2.67], [0.0, 6.294, -2.67], [0.0, 8.812, -2.67], [-3.777, 3.777, -1.78], [1.259, 1.259, -1.78], [-1.259, 1.259, -1.78], [-1.259, 3.777, -1.78], [-1.259, 6.294, -1.78], [3.777, 3.777, -1.78], [1.259, 3.777, -1.78], [1.259, 6.294, -1.78], [-3.777, 5.036, -0.89], [1.259, 2.518, -0.89], [-1.259, 2.518, -0.89], [-1.259, 5.036, -0.89], [-1.259, 7.553, -0.89], [3.777, 5.036, -0.89], [1.259, 5.036, -0.89], [1.259, 7.553, -0.89], [-2.518, 2.518, 0.0], [-2.518, 5.036, 0.0], [0.0, 0.0, 0.0], [0.0, 2.518, 0.0], [0.0, 5.036, 0.0], [0.0, 7.553, 0.0], [2.518, 2.518, 0.0], [2.518, 5.036, 0.0], [-2.518, 3.777, 0.89], [-2.518, 6.294, 0.89], [0.0, 1.259, 0.89], [0.0, 3.777, 0.89], [0.0, 6.294, 0.89], [0.0, 8.812, 0.89], [2.518, 3.777, 0.89], [2.518, 6.294, 0.89], [-1.259, 1.259, 1.78], [-1.259, 3.777, 1.78], [-3.777, 3.777, 1.78], [1.259, 1.259, 1.78], [1.259, 3.777, 1.78], [1.259, 6.294, 1.78], [-1.259, 6.294, 1.78], [3.777, 3.777, 1.78], [-1.259, 2.518, 2.67], [-1.259, 5.036, 2.67], [-3.777, 5.036, 2.67], [1.259, 2.518, 2.67], [1.259, 5.036, 2.67], [1.259, 7.553, 2.67], [-1.259, 7.553, 2.67], [3.777, 5.036, 2.67], [0.0, 0.0, 3.561], [0.0, 2.518, 3.561], [-2.518, 2.518, 3.561], [-2.518, 5.036, 3.561], [2.518, 2.518, 3.561], [2.518, 5.036, 3.561], [0.0, 5.036, 3.561], [0.0, 7.553, 3.561], [-2.504, 6.295, 4.446], [-0.004, 1.256, 4.445], [-0.008, 3.785, 4.445], [-0.011, 6.293, 4.449], [2.528, 3.783, 4.456], [-2.51, 3.77, 4.455], [-0.003, 8.809, 4.451], [2.527, 6.294, 4.455], [1.259, 1.254, 5.283], [1.254, 3.794, 5.3], [1.251, 6.296, 5.304], [1.253, 8.801, 5.312], [-1.254, 3.774, 5.38], [-1.244, 8.822, 5.39], [-1.252, 6.299, 5.392], [-1.25, 1.254, 5.387], [1.255, 2.519, 6.116], [-3.772, 5.036, 6.146], [1.263, 5.068, 6.178], [1.25, 7.524, 6.177], [-1.266, 5.028, 6.295], [-1.248, 2.517, 6.294], [-1.269, 7.572, 6.31], [3.801, 5.03, 6.324], [2.416, 2.512, 7.08], [-2.591, 5.039, 7.113], [2.45, 7.557, 7.116], [0.087, 2.519, 7.116], [2.466, 5.041, 7.15], [-4.921, 5.034, 7.17], [0.042, 5.042, 7.155], [0.062, 7.539, 7.207], [-2.911, 3.782, 7.905], [2.04, 3.751, 7.915], [-2.909, 6.305, 7.938], [0.434, 3.782, 7.936], [0.496, 1.273, 7.95], [2.41, 6.316, 7.994], [0.485, 8.812, 8.021], [0.148, 6.265, 8.016], [3.087, 6.514, 9.274], [2.511, 3.534, 9.301], [0.112, 2.48, 9.848], [1.047, 5.563, 9.919], [-1.842, 6.565, 9.973], [4.299, 4.532, 9.962], [-2.942, 3.505, 10.024], [2.157, 3.563, 10.832], [3.108, 6.5, 10.856], [-0.908, 4.485, 10.853], [-3.842, 5.569, 10.862], [0.138, 7.529, 10.92], [1.643, 2.007, 11.759], [-1.37, 3.003, 11.779], [-0.366, 6.011, 11.809], [0.64, 9.063, 11.821], [2.655, 5.021, 11.849], [0.633, 4.013, 12.573], [-0.359, 0.989, 12.578], [-1.377, 8.047, 12.591], [-2.378, 5.026, 12.591], [1.638, 7.021, 12.613], [-0.373, 6.026, 14.454], [0.638, 9.05, 14.448], [2.653, 5.019, 14.429], [1.643, 2.004, 14.44], [-1.374, 3.007, 14.439], [-1.38, 8.042, 15.213], [-0.372, 0.996, 15.213], [1.647, 7.033, 15.216], [0.639, 4.014, 15.208], [-2.382, 5.023, 15.208], [-1.883, 6.532, 16.226], [4.161, 4.52, 16.215], [1.145, 5.522, 16.218], [0.132, 2.504, 16.222], [-2.884, 3.51, 16.217], [2.147, 3.509, 16.993], [3.153, 6.532, 17.006], [0.131, 7.537, 16.986], [-0.872, 4.515, 16.993], [-3.894, 5.528, 16.984]]}}], "run_times": ["structure search with the learned potential PET-MAD, 3 runs (208 to 216 atoms): 1,225 to 1,377 s each on 16 vCPUs (AMD EPYC).", "r²SCAN relaxation in our DFT code (216 atoms): 386 s on 16 vCPUs (Intel Xeon).", "r²SCAN single point in our DFT code (216 atoms): 255 s on 16 vCPUs (AMD EPYC)."]}